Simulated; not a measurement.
{"formula": "Ba4ZrN4", "space_group": "P-1", "property": "electric field gradients and quadrupole couplings", "method": {"name": "r²SCAN", "program": "dft", "known_error": "In our tests on 74 crystals, 83 quadrupole couplings of various elements lay typically 10% from the measured ones, and within 25% four times in five, though small ones can be far off."}, "notes": ["The gradients are for atoms at rest. Vzz is the tensor's principal value of largest size. A coupling is the size of eQVzz/h, for the isotope's tabulated quadrupole moment Q (Stone, IAEA, INDC(NDS)-0833, 2021). A site's number counts its element's sites in the structure's order.", "The remaining notes are on the crystal's structure and ground state.", "The gap in r²SCAN is typically 20 to 30% too narrow, by our tests."], "caution": "Some of these results are doubtful; see the notes after them.", "values": {"sites": {"Ba1": {"Vzz_1e21_V_per_m2": 17.7, "asymmetry": 0.73, "isotope": "137Ba", "quadrupole_coupling_size_MHz": 101, "highest_NQR_line_MHz": 54.7}, "Ba2": {"Vzz_1e21_V_per_m2": 9.62, "asymmetry": 0.94, "isotope": "137Ba", "quadrupole_coupling_size_MHz": 54.9, "highest_NQR_line_MHz": 31.2}, "Ba3": {"Vzz_1e21_V_per_m2": -17.4, "asymmetry": 0.31, "isotope": "137Ba", "quadrupole_coupling_size_MHz": 99.0, "highest_NQR_line_MHz": 50.3}, "Ba4": {"Vzz_1e21_V_per_m2": 18.3, "asymmetry": 0.38, "isotope": "137Ba", "quadrupole_coupling_size_MHz": 105, "highest_NQR_line_MHz": 53.5}, "Zr": {"Vzz_1e21_V_per_m2": -7.8, "asymmetry": 0.63, "isotope": "91Zr", "quadrupole_coupling_size_MHz": 33.2, "highest_NQR_line_MHz": 9.34}, "N1": {"Vzz_1e21_V_per_m2": 2.56, "asymmetry": 0.87, "Vzz_axis": "at 85° to its shortest bond (to Zr)", "isotope": "14N", "quadrupole_coupling_size_MHz": 1.27, "highest_NQR_line_MHz": 1.22}, "N2": {"Vzz_1e21_V_per_m2": -2.98, "asymmetry": 0.48, "Vzz_axis": "towards a neighbouring Zr", "isotope": "14N", "quadrupole_coupling_size_MHz": 1.47, "highest_NQR_line_MHz": 1.28}, "N3": {"Vzz_1e21_V_per_m2": -3.22, "asymmetry": 0.15, "Vzz_axis": "towards a neighbouring Zr", "isotope": "14N", "quadrupole_coupling_size_MHz": 1.59, "highest_NQR_line_MHz": 1.25}, "N4": {"Vzz_1e21_V_per_m2": -1.87, "asymmetry": 0.65, "Vzz_axis": "at 19° to its shortest bond (to Zr)", "isotope": "14N", "quadrupole_coupling_size_MHz": 0.926, "highest_NQR_line_MHz": 0.845}}}, "structure": {"cell": {"a": 6.857, "b": 6.87, "c": 9.99, "alpha": 71.71, "beta": 78.7, "gamma": 65.79}, "sites": [["Ba", "2i", 0.2152, 0.4766, 0.118], ["Ba", "2i", 0.2367, 0.9204, 0.3378], ["Ba", "2i", 0.2453, 0.2618, 0.5351], ["Ba", "2i", 0.2824, 0.008, 0.9368], ["Zr", "2i", 0.2801, 0.6578, 0.7419], ["N", "2i", 0.0366, 0.8265, 0.8725], ["N", "2i", 0.1114, 0.6786, 0.5785], ["N", "2i", 0.4486, 0.3462, 0.8746], ["N", "2i", 0.487, 0.832, 0.6858]], "relaxed_in": "r²SCAN", "starting_structure": "a calculated one from the Materials Project"}, "ground_state": {"method": "r²SCAN", "program": "dft", "energy_above_hull_meV_per_atom": 20, "magnetic_order": "none"}, "notes_on_the_results": {"notes": ["By Löwdin's projections, N1's p orbital along the axis of Vzz holds 1.35 electrons, and the two across it 1.41 each on average; N2's p orbital along the axis of Vzz holds 1.44 electrons, and the two across it 1.37 each on average; N3's p orbital along the axis of Vzz holds 1.43 electrons, and the two across it 1.37 each on average. These counts move charge from anions to cations, so they compare only between sites with like neighbours, and to about 0.03 electron. In our tests an imbalance of under 0.2 electron followed the gradient poorly.", "Where the asymmetry is near 1, Vzz's sign and axis say little."]}, "run_times": {"this_property": ["r²SCAN single point with electric field gradients (18 atoms, 120 k-points): 14 s on 16 vCPUs (AMD EPYC).", "r²SCAN single point (18 atoms, 120 k-points): 22 s on 16 vCPUs (AMD EPYC).", "Together these used 9.6 vCPU-minutes."]}}